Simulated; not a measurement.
{"formula": "C26H38N4NiO4", "space_group": "P-1", "property": "effective masses", "method": {"name": "r²SCAN+rVV10 without spin–orbit coupling or phonons, as the bare bands' conductivity masses, averaged over each edge's carriers at 300 K", "program": "The DFT code and BoltzTraP2 26.3.1"}, "notes": ["A carrier's mass is the harmonic mean over directions.", "The distance to the next band is the least at one k-point, among the states within 0.1 eV of the edge.", "A density-of-states mass is that of one band with both spins which would hold as many carriers.", "The moments are held in their order, which a real crystal may have lost at 300 K. Another order, even of nearly the same energy, can halve or double a heavy mass.", "Values are capped at 50 mₑ. A heavier mass is only rough, and the interpolation's noise can make it far too light.", "Coordinates of k are in the reciprocal axes of the conventional cell.", "The remaining notes are on the crystal's structure and ground state.", "Without a U, the gap in r²SCAN+rVV10 of a compound with moments on an open d shell can be several times too narrow.", "r²SCAN+rVV10 can choose the wrong magnetic order, or give one to a crystal that really has none."], "caution": "Some of these results are doubtful; see the notes after them.", "structure": {"cell": {"a": 7.323, "b": 8.531, "c": 10.809, "alpha": 75.5, "beta": 72.03, "gamma": 70.97}, "sites": [["N", "2i", 0.0079, 0.2383, 0.8446], ["N", "2i", 0.286, 0.8618, 0.9369], ["H", "2i", 0.0115, 0.2612, 0.5008], ["H", "2i", 0.0052, 0.4921, 0.83], ["H", "2i", 0.1343, 0.5963, 0.0167], ["H", "2i", 0.1397, 0.6036, 0.2988], ["H", "2i", 0.1335, 0.8192, 0.2717], ["H", "2i", 0.1278, 0.3415, 0.9469], ["H", "2i", 0.2042, 0.1005, 0.6985], ["H", "2i", 0.2109, 0.3147, 0.6686], ["H", "2i", 0.2418, 0.001, 0.507], ["H", "2i", 0.3353, 0.1808, 0.4318], ["H", "2i", 0.3208, 0.1647, 0.7912], ["H", "2i", 0.3463, 0.5945, 0.4791], ["H", "2i", 0.3984, 0.567, 0.0893], ["H", "2i", 0.3854, 0.9326, 0.0705], ["H", "2i", 0.4684, 0.6437, 0.1989], ["H", "2i", 0.479, -0.0204, 0.3917], ["H", "2i", 0.5106, 0.7022, 0.8236], ["H", "2i", 0.5119, 0.616, 0.6404], ["H", "2i", 0.4277, 0.2126, 0.0277], ["Ni", "1a", 0, 0, 0], ["C", "2i", 0.0003, 0.3777, 0.9042], ["C", "2i", 0.0366, 0.84, 0.7744], ["C", "2i", 0.051, 0.1684, 0.3252], ["C", "2i", 0.0585, 0.7441, 0.5722], ["C", "2i", 0.1556, 0.7151, 0.2223], ["C", "2i", 0.197, 0.203, 0.7446], ["C", "2i", 0.2466, 0.7658, 0.7545], ["C", "2i", 0.2624, 0.6622, 0.5604], ["C", "2i", 0.3286, 0.0608, 0.4167], ["C", "2i", 0.3667, 0.6775, 0.1346], ["C", "2i", 0.3541, 0.7768, 0.8412], ["C", "2i", 0.3537, 0.6748, 0.6497], ["C", "2i", 0.4148, 0.8227, 0.0263], ["O", "2i", 0.0755, 0.0868, 0.1278], ["O", "2i", 0.2468, 0.0821, 0.3087]], "relaxed_in": "r²SCAN+rVV10", "starting_structure": "a measured one from the Crystallography Open Database"}, "values": {"electron_mass_mₑ": 8.8, "electron_masses_by_direction_mₑ": {"at 10° from [101]": 5.3, "at 14° from [10−1]": 8.2, "at 4° from the normal to the ac plane": 30}, "electron_density_of_states_mass_mₑ": 6.4, "effective_density_of_conduction_states_at_300_K_per_cm3": 4e+20, "conduction_bottom_at": "zone-boundary point k = (0.5, 0, 0)", "distance_to_the_next_conduction_band_of_its_spin_eV": 0.0, "distance_to_the_conduction_bottom_of_the_other_spin_eV": 0.02, "hole_mass_mₑ": 11, "hole_masses_by_direction_mₑ": {"at 6° from a": 4.3, "at 14° from b": 28, "at 6° from the normal to the ab plane": "over 50"}, "hole_density_of_states_mass_mₑ": 4.6, "effective_density_of_valence_states_at_300_K_per_cm3": 2.4e+20, "valence_top_at": "zone-boundary point k = (0.5, 0.5, 0.5)", "distance_to_the_next_valence_band_of_its_spin_eV": 0.31, "distance_to_the_valence_top_of_the_other_spin_eV": 0.17}, "ground_state": {"method": "r²SCAN+rVV10", "program": "dft", "energy_above_hull_meV_per_atom": 167, "magnetic_order": "ferromagnetic", "kind_of_order_is_decided_in_this_method": false}, "notes_on_the_results": {"notes": ["Holes, whose edge lies at the zone-boundary point k = (0.5, 0.5, 0.5): 4.35 mₑ at 6° from a, 27.8 at 14° from b and 93 at 6° from the normal to the ab plane, with a harmonic mean of 10.8. Their density-of-states mass, that of one band with both spins which would hold as many carriers as all their valleys do, is 4.56 mₑ. At the edge's own wavevector, the next band of its spin lies 0.44 eV lower. Among the states within 0.1 eV of the edge, that vertical distance falls to about 0.31 eV. The other spin's edge lies about 0.17 eV lower.", "HSE06 puts the valence top at zone-boundary point k = (0.5, 0, 0.5), so the holes' masses may differ from these.", "The remaining notes are on the crystal's structure and ground state.", "Its volume ends 7% smaller than in the measured structure from which it began. The calculation leaves out thermal and zero-point expansion.", "The magnetic order is undecided, since the lowest states are too close to rank with confidence. The spins lie 7.3 Å or more apart and hardly couple, so they would be paramagnetic at all but the lowest temperatures.", "The gap depends on the order: in r²SCAN+rVV10 and on the same k-points, another state, with opposed spins and no net moment, has a gap that is 0.06 eV wider."], "on_the_method": {"known_error": "We have no test on magnets or on crystals of molecules or on bands as narrow as its electrons' and holes', whose masses depend strongly on the functional, and whose real carriers often hop as small polarons."}}, "run_times": {"this_property": ["r²SCAN+rVV10 single point with band energies, 5 runs (73 atoms, 80 k-points, spin-polarised): from 41 s (bands at 46 k-points) to 3.9 min (bands at 320 k-points) on 16 vCPUs, summing to 8.4 min.", "BoltzTraP2, band interpolation and Boltzmann transport (73 atoms, 9 bands, 354 irreducible k-points): 4 s on 4 vCPUs (AMD EPYC).", "Together these used 2.2 vCPU-hours."]}}